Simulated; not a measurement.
{"formula": "MoSi2O6", "space_group": "C2/c", "property": "surface energy and band edges", "of": {"face": "(1 0 0)", "terminations": ["2 O, with Si at 0.50 Å beneath it as cut", "O, with Mo at 1.12 Å beneath it as cut"]}, "method": {"name": "r²SCAN+U (U = 2.7 eV on Mo) on a slab, with HSE06 for the band edges that are marked so", "program": "dft", "known_error": "Magnets with a gap are untested, and on ten faces of other crystals ionisation energies were on average 0.8 eV too low in r²SCAN and 0.4 eV off in HSE06, and up to 1.7 and 1.1 too low. No slab in those tests had a U."}, "notes": ["The slab was started in the crystal's magnetic order, and no other was tried at the face.", "The band edges are the crystal's own, and leave out the face's states in the gap, which either side may hold.", "The moments are sizes, for each element's outermost atoms, however deep those lie. Each is within a sphere whose radius is about 0.4 of its atom's shortest bond, so a change in that bond at the face changes the value by that alone.", "The cut parts a slightly buckled plane of atoms, and a face that ends in the whole plane can have very different values.", "The cut breaks 4.1 Mo–O (1.95 Å) and 4.1 Si–O (1.67 Å) bonds per nm², for the two new faces together.", "The slab's two sides differ, so its energy and stress are their means, and any pair of numbers is in the order of the terminations.", "The slab is bare and stoichiometric. A learned potential (PET-OMat) chose its cut and starting positions, from which r²SCAN+U relaxed it, with its middle held. A reconstruction may have been missed.", "The remaining notes are on the crystal's structure and ground state.", "The gap in r²SCAN+U may be too narrow, but a U on Mo or W can also open a gap in a crystal that is really a metal.", "r²SCAN+U can choose the wrong magnetic order, or give one to a crystal that really has none."], "caution": "Some of these results are doubtful; see the notes after them.", "structure": {"cell": {"a": 9.721, "b": 9.066, "c": 5.367, "beta": 110.74}, "sites": [["Mo", "4e", 0, 0.107, 0.25], ["Si", "8f", 0.1939, 0.4188, 0.2473], ["O", "8f", 0.1233, 0.0643, 0.6337], ["O", "8f", 0.1399, 0.2508, 0.2092], ["O", "8f", 0.1386, 0.498, 0.4642]], "relaxed_in": "r²SCAN+U (U = 2.7 eV on Mo)", "starting_structure": "a calculated one from the Alexandria database", "slab": {"atoms": 90, "thickness_A": 22.7, "surface_cell": {"a": 5.37, "b": 9.07, "gamma": 90.0}}}, "values": {"mean_surface_energy_J_per_m2": 0.73, "ionisation_energy_eV": [6.21, 5.83], "electron_affinity_eV": [4.76, 4.38], "ionisation_energy_hse06_eV": [6.32, 5.94], "electron_affinity_hse06_eV": [4.49, 4.11], "filled_surface_states_above_valence_top_eV": 0.14, "mean_tensile_surface_stress_averaged_over_directions_N_per_m": 3.0, "outer_atoms_move_out_from_slab_middle_A": [{"O": {"least": -0.08, "greatest": 0.18}}, {"O": -0.18}], "moment_within_spheres_of_topmost_atoms_μB": [{"Mo": 1.06}, {"Mo": 1.01}], "their_moment_within_spheres_in_the_crystal_μB": [{"Mo": 1.09}, {"Mo": 1.09}]}, "ground_state": {"method": "r²SCAN+U", "program": "dft", "energy_above_hull_meV_per_atom": 85, "magnetic_order": "ferromagnetic", "kind_of_order_is_decided_in_this_method": false}, "notes_on_the_results": {"notes": ["Relaxing forms new Si–O bonds of 1.67 Å in place of severed ones.", "It moves O atoms by up to 1.7 Å, so the values are of a face that has rearranged, and may no longer end as it was cut.", "The surface energy isn't converged with thickness, or else the two slabs' spins or orbitals are in different states: a thinner slab gives 0.8 J/m².", "In HSE06 the crystal and the slab may have their open shells in different states, so its band edges are less sure.", "In the slab's middle, the orbitals that have a U started from the crystal's own filling. Near its faces they went on from a thinner slab's, which had started from that too. The free atoms were slightly shaken. Some or all of the outer Mo ions ended in another filling than the crystal's. The outer ions' other fillings weren't searched, and one may lie lower.", "The remaining notes are on the crystal's structure and ground state.", "Started from a learned potential's guess instead, DFT relaxes the crystal into another form, with space group C2/c and 11.98 Å³ per atom, which is 5 meV per atom lower.", "Another structure of this formula, one from the Materials Project in space group C2/c too but with its atoms arranged differently, lies 5 meV per atom below the crystal.", "A U works against bonds between atoms of Mo or W, and favours moments in their place. In this crystal, atoms of Mo or W have moments, and their polyhedra share edges or faces. Not all such neighbours really bond. But if these do, their moments, their couplings and the gap may be false, and a form with shorter bonds may be more stable. An oxide may also seem much more stable than it is: of 36 with such moments, the U lowered the energy above the hull in 28, and by over 100 meV per atom in 11."]}, "run_times": {"this_property": ["The learned potential PET-OMat, first guess at the structure, which DFT may not use (18 atoms): 10 s on 4 vCPUs (Intel Xeon).", "The learned potential PET-OMat, screening and relaxations of candidate slabs, 4 runs: from 82 s (at most 96 atoms, 1 face) to 13 min (at most 96 atoms, 14 faces) on 16 vCPUs, summing to 23 min.", "r²SCAN+U single point, 12 runs (spin-polarised): from 9 s (18 atoms, 72 k-points) to 2.5 min (90 atoms, 12 k-points, cell with vacuum) on 16 vCPUs (AMD EPYC), summing to 10 min.", "r²SCAN+U single point (18 atoms, 4×4×4 k-mesh, spin-polarised): 21 s on 4 vCPUs (AMD EPYC).", "r²SCAN+U relaxation in a fixed cell, 9 runs (spin-polarised): from 24 s (18 atoms, 4×4×4 k-mesh, 6 steps) to 3.8 min (90 atoms, 9 k-points, cell with vacuum, 8 steps) on 16 vCPUs (AMD EPYC), summing to 12 min.", "r²SCAN+U single point with band energies, 3 runs (spin-polarised, cell with vacuum): from 1.7 min (54 atoms, 16 k-points, bands at 29 k-points) to 4.1 min (90 atoms, 12 k-points, bands at 20 k-points) on 16 vCPUs (AMD EPYC), summing to 9.5 min.", "r²SCAN+U single point with band energies (18 atoms, 36 k-points, bands at 1 k-point, spin-polarised): 15 s on 4 vCPUs (AMD EPYC).", "HSE06 single point with band energies, 2 runs (18 atoms, 36 k-points, bands at 3 k-points, spin-polarised): 26 to 34 s each on 16 vCPUs (AMD EPYC).", "PBEsol+U single point, 2 runs (18 atoms, 12 k-points, spin-polarised): 5 to 8 s each on 4 vCPUs (AMD EPYC).", "PBEsol+U search for the lowest filling of the orbitals (18 atoms, 12 k-points, spin-polarised, light settings): 31 s on 4 vCPUs (AMD EPYC).", "HSE06 single point, 3 runs (spin-polarised, cell with vacuum): from 14 min (36 atoms, 6 k-points) to 58 min (54 atoms, 6 k-points) on 16 vCPUs (AMD EPYC), summing to 1.7 h.", "Together these used 43 vCPU-hours.", "These runs were for 3 cuts of its faces together."]}}